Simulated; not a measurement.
{"formula": "CuGaCr4Te8", "space_group": "F-43m", "property": "Bader charges", "method": {"name": "r²SCAN+rVV10, with Bader's analysis of the density", "program": "our DFT code", "known_error": "In our tests on over 100 crystals, our DFT code's and VASP's mean charges of an element differed by 0.01 e in the median, and by about 0.3 e at most, in perchlorates, where our DFT code's match a calculation with all the electrons."}, "notes": ["A Bader charge is not an oxidation state: in a salt it's usually smaller, and in an alloy it also counts how the atoms share the space.", "Our own script averages the atoms' charges, and gives any maximum of the density on a bond between two like atoms of a non-metal or metalloid to those atoms.", "Electrons between the atoms, as in an electride, count as an atom's unless the density has a maximum there.", "The values leave out spin–orbit coupling.", "The remaining notes are on the crystal's structure and ground state.", "r²SCAN+rVV10 can give a metal moments that are too large, or that the real one lacks, and can choose the wrong order."], "caution": "The crystal's structure or ground state is in some doubt; see the notes after the results.", "values": {"mean_charges_e": {"Cu": 0.25, "Ga": 0.69, "Cr": 1.02, "Te": -0.63}, "mean_basin_volumes_Å3": {"Cu": 17.3, "Ga": 18.6, "Cr": 12.2, "Te": 34.5}}, "structure": {"cell": {"a": 11.297}, "sites": [["Cu", "4a", 0, 0, 0], ["Ga", "4c", 0.25, 0.25, 0.25], ["Cr", "16e", 0.6287, 0.6287, 0.6287], ["Te", "16e", 0.3849, 0.3849, 0.3849], ["Te", "16e", 0.8681, 0.8681, 0.8681]], "relaxed_in": "r²SCAN+rVV10", "starting_structure": "a calculated one, made by putting other elements into a structure from the Materials Project or the Crystallography Open Database and relaxing it with the learned potential PET-OMat"}, "ground_state": {"method": "r²SCAN+rVV10", "program": "our DFT code", "energy_above_hull_meV_per_atom": 0, "magnetic_order": "ferromagnetic", "kind_of_order_is_decided_in_this_method": false}, "notes_on_the_results": {"notes": ["The remaining notes are on the crystal's structure and ground state.", "The magnetic order is undecided, since the lowest states are too close to rank with confidence.", "Spin–orbit coupling takes the ground state's density of states at the Fermi level from 0.08 to 0.11 per eV per atom."]}, "run_times": {"this_property": ["Our DFT code, r²SCAN+rVV10 single point with Bader charges (14 atoms, 432 k-points, spin-polarised): 64 s on 16 vCPUs (AMD EPYC)."]}}